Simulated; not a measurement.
{"material": "amorphous LuNbO₄ on 4H-SiC", "family": "amorphous insulators on GaN and silicon carbide", "design": {"channel": "4H-SiC", "host": "Nb", "guest": "Lu", "share": 0.5, "nitrogen": 0}, "what": "one periodic stack of amorphous LuNbO₄ and 4H-SiC(0001), with two interfaces", "formula": "Lu15Nb15C120H24O72Si120", "method": "Quenched from the melt with the learned potential PET-MAD, and partly relaxed in r²SCAN with the channel's inner planes held. The barriers use this stack's line-up, HSE06 edges for the channel, and dielectric-dependent PBE0 edges for the vibrating glass. The channel is two mirrored halves, whose backs are capped with hydrogen and face each other across a gap.", "check_against_measurements": {"summary": "Barriers for holes were compared with 18 photoemission values from three groups, mostly of simple oxides on GaN. A change of insulator within one group's values was 0.63 eV off, against 1.03 eV for predicting no change, but among the metal oxides alone it was hardly better than predicting no change. Barriers for electrons failed the same check (1.6 eV off, no better than no change), and oxynitrides, the interface's own dipole and the other properties are unchecked.", "properties": {"barrier for holes": {"bar": "missed, with an error in a change of 0.63 eV, where 0.5 was allowed and predicting no change gives 1.03", "least_change_taken_as_resolved": "0.65 eV"}}, "failed": {"barrier for electrons": "an error in a change of 1.63 eV, against a bar of 0.50 and 1.60 for predicting no change"}}, "known_limit": "Against 12 measured cases on GaN and SiC, ten of this method's conduction edges were within about 0.8 eV, as often high as low. MgO's was about 3 eV too low, and that of an oxide of Al and Ti 1.5 eV too high. So a change in the barrier for electrons between insulators was no better than predicting none.", "caveats": ["By our own rule, a cell is partly crystallised if its cations' strongest Bragg peak is over half a perfect crystal's. Glassy ones have 0.15 to 0.4 of it, and some lie between.", "The hybrid's gaps of these glasses can miss those of real films by about 2 eV either way. Silica's is 9.9 eV against a measured 8.9 (Afanas'ev and Stesmans, 2000), and MgO's barriers on GaN are 2.3 eV for holes and 0.1 for electrons, against a measured 1.2 and 2.8 (Supardan and colleagues, 2019)."], "quench_ps": 13.8, "partly_crystallised": false, "strongest_bragg_peak_of_the_cations": 0.219, "barriers_ev": {"electrons": -0.078, "holes": 2.334}, "r2scan_gap_at_one_k_point_ev": 1.316, "largest_force_left_ev_angstrom": 0.277, "structure_from_learned_potential": {"lattice_angstrom": [[9.228, 5.328, 0.0], [-9.228, 5.328, 0.0], [0.0, 0.0, 43.615]], "sites_fractional": [["Si", 0.0074, 0.4999, 0.6294], ["Si", 0.1645, 0.8296, 0.6281], ["Si", 0.0009, 0.9999, 0.6288], ["Si", 0.1691, 0.3349, 0.6296], ["Si", 0.3378, 0.6723, 0.6309], ["Si", 0.33, 0.1609, 0.63], ["Si", 0.5037, 0.5003, 0.6287], ["Si", 0.665, 0.8287, 0.626], ["Si", 0.5035, 0.0001, 0.6284], ["Si", 0.6675, 0.3337, 0.6296], ["Si", 0.8353, 0.6696, 0.6274], ["Si", 0.8397, 0.1759, 0.6281], ["C", 0.1701, 0.6656, 0.6145], ["C", 0.3341, 0.9979, 0.6143], ["C", 0.1675, 0.1677, 0.6149], ["C", 0.3361, 0.5027, 0.616], ["C", 0.5009, 0.8333, 0.6136], ["C", 0.4989, 0.3306, 0.6152], ["C", 0.6679, 0.6648, 0.6125], ["C", 0.8334, 0.002, 0.6149], ["C", 0.6695, 0.1694, 0.6143], ["C", 0.8374, 0.5007, 0.6154], ["C", 0.0003, 0.8347, 0.6132], ["C", 0.0058, 0.3363, 0.6134], ["Si", 0.1674, 0.6662, 0.571], ["Si", 0.3334, 0.9998, 0.571], ["Si", 0.167, 0.167, 0.5712], ["Si", 0.3335, 0.5006, 0.5715], ["Si", 0.4993, 0.833, 0.5705], ["Si", 0.4995, 0.3325, 0.5713], ["Si", 0.6668, 0.666, 0.5699], ["Si", 0.8334, 0.0006, 0.5709], ["Si", 0.667, 0.1673, 0.5708], ["Si", 0.8342, 0.4999, 0.5712], ["Si", 0.0, 0.8337, 0.5704], ["Si", 0.0012, 0.3341, 0.5705], ["C", 0.1667, 0.5, 0.5563], ["C", 0.3333, 0.8333, 0.5563], ["C", 0.1667, 1.0, 0.5563], ["C", 0.3333, 0.3333, 0.5563], ["C", 0.5, 0.6667, 0.5563], ["C", 0.5, 0.1667, 0.5563], ["C", 0.6667, 0.5, 0.5563], ["C", 0.8333, 0.8333, 0.5563], ["C", 0.6667, 1.0, 0.5563], ["C", 0.8333, 0.3333, 0.5563], ["C", 0.0, 0.6667, 0.5563], ["C", 0.0, 0.1667, 0.5563], ["Si", 0.1667, 0.5, 0.5129], ["Si", 0.3333, 0.8333, 0.5129], ["Si", 0.1667, 1.0, 0.5129], ["Si", 0.3333, 0.3333, 0.5129], ["Si", 0.5, 0.6667, 0.5129], ["Si", 0.5, 0.1667, 0.5129], ["Si", 0.6667, 0.5, 0.5129], ["Si", 0.8333, 0.8333, 0.5129], ["Si", 0.6667, 1.0, 0.5129], ["Si", 0.8333, 0.3333, 0.5129], ["Si", 0.0, 0.6667, 0.5129], ["Si", 0.0, 0.1667, 0.5129], ["C", 0.1667, 0.6667, 0.4984], ["C", 0.3333, 0.0, 0.4984], ["C", 0.1667, 0.1667, 0.4984], ["C", 0.3333, 0.5, 0.4984], ["C", 0.5, 0.8333, 0.4984], ["C", 0.5, 0.3333, 0.4984], ["C", 0.6667, 0.6667, 0.4984], ["C", 0.8333, 0.0, 0.4984], ["C", 0.6667, 0.1667, 0.4984], ["C", 0.8333, 0.5, 0.4984], ["C", 0.0, 0.8333, 0.4984], ["C", 0.0, 0.3333, 0.4984], ["Si", 0.1667, 0.6667, 0.4551], ["Si", 0.3333, 0.0, 0.4551], ["Si", 0.1667, 0.1667, 0.4551], ["Si", 0.3333, 0.5, 0.4551], ["Si", 0.5, 0.8333, 0.4551], ["Si", 0.5, 0.3333, 0.4551], ["Si", 0.6667, 0.6667, 0.4551], ["Si", 0.8333, 0.0, 0.4551], ["Si", 0.6667, 0.1667, 0.4551], ["Si", 0.8333, 0.5, 0.4551], ["Si", 0.0, 0.8333, 0.4551], ["Si", 0.0, 0.3333, 0.4551], ["C", 1.0, 0.5, 0.4408], ["C", 0.1667, 0.8333, 0.4408], ["C", 0.0, 0.0, 0.4408], ["C", 0.1667, 0.3333, 0.4408], ["C", 0.3333, 0.6667, 0.4408], ["C", 0.3333, 0.1667, 0.4408], ["C", 0.5, 0.5, 0.4408], ["C", 0.6667, 0.8333, 0.4408], ["C", 0.5, 1.0, 0.4408], ["C", 0.6667, 0.3333, 0.4408], ["C", 0.8333, 0.6667, 0.4408], ["C", 0.8333, 0.1667, 0.4408], ["Si", 1.0, 0.5, 0.3974], ["Si", 0.1667, 0.8333, 0.3974], ["Si", 0.0, 0.0, 0.3974], ["Si", 0.1667, 0.3333, 0.3974], ["Si", 0.3333, 0.6667, 0.3974], ["Si", 0.3333, 0.1667, 0.3974], ["Si", 0.5, 0.5, 0.3974], ["Si", 0.6667, 0.8333, 0.3974], ["Si", 0.5, 1.0, 0.3974], ["Si", 0.6667, 0.3333, 0.3974], ["Si", 0.8333, 0.6667, 0.3974], ["Si", 0.8333, 0.1667, 0.3974], ["C", 0.1667, 0.6667, 0.3829], ["C", 0.3333, 0.0, 0.3829], ["C", 0.1667, 0.1667, 0.3829], ["C", 0.3333, 0.5, 0.3829], ["C", 0.5, 0.8333, 0.3829], ["C", 0.5, 0.3333, 0.3829], ["C", 0.6667, 0.6667, 0.3829], ["C", 0.8333, 0.0, 0.3829], ["C", 0.6667, 0.1667, 0.3829], ["C", 0.8333, 0.5, 0.3829], ["C", 0.0, 0.8333, 0.3829], ["C", 0.0, 0.3333, 0.3829], ["H", 0.1667, 0.6667, 0.3584], ["H", 0.3333, 0.0, 0.3584], ["H", 0.1667, 0.1667, 0.3584], ["H", 0.3333, 0.5, 0.3584], ["H", 0.5, 0.8333, 0.3584], ["H", 0.5, 0.3333, 0.3584], ["H", 0.6667, 0.6667, 0.3584], ["H", 0.8333, 0.0, 0.3584], ["H", 0.6667, 0.1667, 0.3584], ["H", 0.8333, 0.5, 0.3584], ["H", 0.0, 0.8333, 0.3584], ["H", 0.0, 0.3333, 0.3584], ["Si", 0.9977, 0.5025, 0.0002], ["Si", 0.1667, 0.8387, 0.0001], ["Si", 0.9987, 0.0009, 0.0005], ["Si", 0.1666, 0.3371, 0.9994], ["Si", 0.3281, 0.6686, 0.0], ["Si", 0.3339, 0.1751, 0.9998], ["Si", 0.5001, 0.5051, 0.9996], ["Si", 0.6654, 0.8373, 0.0005], ["Si", 0.5005, 0.0028, 0.0006], ["Si", 0.6634, 0.335, 0.0001], ["Si", 0.8343, 0.6716, 0.0009], ["Si", 0.8298, 0.1671, 0.001], ["C", 0.1634, 0.6697, 0.0146], ["C", 0.3342, 0.0053, 0.0137], ["C", 0.1649, 0.1695, 0.0141], ["C", 0.3319, 0.5035, 0.0142], ["C", 0.4972, 0.8342, 0.0143], ["C", 0.4994, 0.3381, 0.0149], ["C", 0.6671, 0.6714, 0.0142], ["C", 0.8327, 0.0022, 0.0148], ["C", 0.6652, 0.1685, 0.015], ["C", 0.8319, 0.5024, 0.0144], ["C", 0.0008, 0.8367, 0.0151], ["C", 0.9982, 0.3351, 0.0138], ["Si", 0.1659, 0.6671, 0.0578], ["Si", 0.3336, 0.0011, 0.0574], ["Si", 0.1665, 0.1673, 0.0575], ["Si", 0.333, 0.5005, 0.0575], ["Si", 0.4993, 0.8332, 0.0577], ["Si", 0.4998, 0.3341, 0.0577], ["Si", 0.6666, 0.6674, 0.0576], ["Si", 0.8334, 0.0003, 0.0579], ["Si", 0.6663, 0.167, 0.058], ["Si", 0.8331, 0.5004, 0.0576], ["Si", 0.0003, 0.8338, 0.058], ["Si", 0.9998, 0.3337, 0.0575], ["C", 0.1667, 0.5, 0.072], ["C", 0.3333, 0.8333, 0.072], ["C", 0.1667, 1.0, 0.072], ["C", 0.3333, 0.3333, 0.072], ["C", 0.5, 0.6667, 0.072], ["C", 0.5, 0.1667, 0.072], ["C", 0.6667, 0.5, 0.072], ["C", 0.8333, 0.8333, 0.072], ["C", 0.6667, 1.0, 0.072], ["C", 0.8333, 0.3333, 0.072], ["C", 0.0, 0.6667, 0.072], ["C", 0.0, 0.1667, 0.072], ["Si", 0.1667, 0.5, 0.1155], ["Si", 0.3333, 0.8333, 0.1155], ["Si", 0.1667, 1.0, 0.1155], ["Si", 0.3333, 0.3333, 0.1155], ["Si", 0.5, 0.6667, 0.1155], ["Si", 0.5, 0.1667, 0.1155], ["Si", 0.6667, 0.5, 0.1155], ["Si", 0.8333, 0.8333, 0.1155], ["Si", 0.6667, 1.0, 0.1155], ["Si", 0.8333, 0.3333, 0.1155], ["Si", 0.0, 0.6667, 0.1155], ["Si", 0.0, 0.1667, 0.1155], ["C", 0.1667, 0.6667, 0.1299], ["C", 0.3333, 0.0, 0.1299], ["C", 0.1667, 0.1667, 0.1299], ["C", 0.3333, 0.5, 0.1299], ["C", 0.5, 0.8333, 0.1299], ["C", 0.5, 0.3333, 0.1299], ["C", 0.6667, 0.6667, 0.1299], ["C", 0.8333, 0.0, 0.1299], ["C", 0.6667, 0.1667, 0.1299], ["C", 0.8333, 0.5, 0.1299], ["C", 0.0, 0.8333, 0.1299], ["C", 0.0, 0.3333, 0.1299], ["Si", 0.1667, 0.6667, 0.1732], ["Si", 0.3333, 0.0, 0.1732], ["Si", 0.1667, 0.1667, 0.1732], ["Si", 0.3333, 0.5, 0.1732], ["Si", 0.5, 0.8333, 0.1732], ["Si", 0.5, 0.3333, 0.1732], ["Si", 0.6667, 0.6667, 0.1732], ["Si", 0.8333, 0.0, 0.1732], ["Si", 0.6667, 0.1667, 0.1732], ["Si", 0.8333, 0.5, 0.1732], ["Si", 0.0, 0.8333, 0.1732], ["Si", 0.0, 0.3333, 0.1732], ["C", 1.0, 0.5, 0.1875], ["C", 0.1667, 0.8333, 0.1875], ["C", 0.0, 0.0, 0.1875], ["C", 0.1667, 0.3333, 0.1875], ["C", 0.3333, 0.6667, 0.1875], ["C", 0.3333, 0.1667, 0.1875], ["C", 0.5, 0.5, 0.1875], ["C", 0.6667, 0.8333, 0.1875], ["C", 0.5, 1.0, 0.1875], ["C", 0.6667, 0.3333, 0.1875], ["C", 0.8333, 0.6667, 0.1875], ["C", 0.8333, 0.1667, 0.1875], ["Si", 1.0, 0.5, 0.2309], ["Si", 0.1667, 0.8333, 0.2309], ["Si", 0.0, 0.0, 0.2309], ["Si", 0.1667, 0.3333, 0.2309], ["Si", 0.3333, 0.6667, 0.2309], ["Si", 0.3333, 0.1667, 0.2309], ["Si", 0.5, 0.5, 0.2309], ["Si", 0.6667, 0.8333, 0.2309], ["Si", 0.5, 1.0, 0.2309], ["Si", 0.6667, 0.3333, 0.2309], ["Si", 0.8333, 0.6667, 0.2309], ["Si", 0.8333, 0.1667, 0.2309], ["C", 0.1667, 0.6667, 0.2454], ["C", 0.3333, 0.0, 0.2454], ["C", 0.1667, 0.1667, 0.2454], ["C", 0.3333, 0.5, 0.2454], ["C", 0.5, 0.8333, 0.2454], ["C", 0.5, 0.3333, 0.2454], ["C", 0.6667, 0.6667, 0.2454], ["C", 0.8333, 0.0, 0.2454], ["C", 0.6667, 0.1667, 0.2454], ["C", 0.8333, 0.5, 0.2454], ["C", 0.0, 0.8333, 0.2454], ["C", 0.0, 0.3333, 0.2454], ["H", 0.1667, 0.6667, 0.2699], ["H", 0.3333, 0.0, 0.2699], ["H", 0.1667, 0.1667, 0.2699], ["H", 0.3333, 0.5, 0.2699], ["H", 0.5, 0.8333, 0.2699], ["H", 0.5, 0.3333, 0.2699], ["H", 0.6667, 0.6667, 0.2699], ["H", 0.8333, 0.0, 0.2699], ["H", 0.6667, 0.1667, 0.2699], ["H", 0.8333, 0.5, 0.2699], ["H", 0.0, 0.8333, 0.2699], ["H", 0.0, 0.3333, 0.2699], ["O", 0.1259, 0.237, 0.9041], ["O", 0.4991, 0.5101, 0.9629], ["O", 0.5564, 0.0723, 0.9065], ["O", 0.6594, 0.8113, 0.6638], ["Nb", 0.4246, 0.8247, 0.7049], ["O", 0.8171, 0.8148, 0.9081], ["O", 0.1382, 0.9774, 0.9091], ["Lu", 0.8029, 0.0015, 0.6885], ["O", 0.8301, 0.3537, 0.9059], ["O", 0.9971, 0.7038, 0.7259], ["Nb", 0.6057, 0.6744, 0.8889], ["O", 0.5162, 0.0025, 0.6657], ["O", 0.0359, 0.0123, 0.8523], ["O", 0.7728, 0.598, 0.7889], ["O", 0.6453, 0.2651, 0.7974], ["O", 0.5827, 0.2276, 0.7383], ["O", 0.6268, 0.2762, 0.8548], ["Lu", 0.1142, 0.9304, 0.6973], ["O", 0.8856, 0.2892, 0.8461], ["O", 0.6494, 0.7158, 0.8474], ["O", 0.145, 0.4447, 0.7358], ["Nb", 0.4898, 0.1105, 0.819], ["O", 0.634, 0.5301, 0.905], ["O", 0.9911, 0.8593, 0.7809], ["O", 0.9999, 0.5018, 0.962], ["O", 0.8289, 0.9861, 0.8138], ["O", 0.667, 0.3335, 0.6676], ["O", 0.8118, 0.1028, 0.9058], ["O", 0.4808, 0.9635, 0.7979], ["O", 0.8985, 0.4601, 0.7757], ["Lu", 0.0049, 0.1959, 0.822], ["O", 0.7957, 0.1374, 0.7686], ["O", 0.387, 0.3784, 0.7687], ["O", 0.6742, 0.7926, 0.7752], ["O", 0.1427, 0.8122, 0.6644], ["Lu", 0.8165, 0.4539, 0.8235], ["O", 0.6125, 0.951, 0.7166], ["O", 0.3331, 0.9303, 0.7109], ["O", 0.8261, 0.669, 0.6653], ["Nb", 0.035, 0.3365, 0.6999], ["Nb", 0.6599, 0.9938, 0.9343], ["O", 0.3334, 0.1209, 0.8021], ["Nb", 0.6572, 0.6621, 0.6947], ["O", 0.2418, 0.1039, 0.7311], ["O", 0.8683, 0.35, 0.7186], ["O", 0.3503, 0.6953, 0.6687], ["O", 0.1695, 0.8464, 0.9622], ["O", 0.1439, 0.5148, 0.9098], ["Lu", 0.8834, 0.8117, 0.8276], ["O", 0.9892, 0.9824, 0.963], ["O", 0.9122, 0.648, 0.8445], ["O", 0.3619, 0.0069, 0.8566], ["Lu", 0.3536, 0.3792, 0.9295], ["O", 0.3702, 0.2212, 0.8993], ["O", 0.9976, 0.6809, 0.9185], ["O", 0.3388, 0.7203, 0.7421], ["O", 0.0821, 0.1566, 0.7797], ["Nb", 0.2622, 0.1854, 0.7686], ["O", 0.6661, 0.861, 0.963], ["Nb", 0.434, 0.8959, 0.8746], ["O", 0.8615, 0.1976, 0.6656], ["O", 0.5246, 0.5158, 0.666], ["Lu", 0.3577, 0.0521, 0.9304], ["O", 0.1398, 0.6901, 0.7829], ["O", 0.3354, 0.1883, 0.9625], ["O", 0.305, 0.6709, 0.9627], ["Lu", 0.5933, 0.8515, 0.8119], ["Lu", 0.5841, 0.5792, 0.7618], ["O", 0.662, 0.3337, 0.9633], ["Nb", 0.1635, 0.6619, 0.9329], ["O", 0.3173, 0.1417, 0.6674], ["Lu", 0.8646, 0.9759, 0.7606], ["Nb", 0.9652, 0.68, 0.7676], ["Nb", 0.9727, 0.8468, 0.9312], ["Lu", 0.9909, 0.3021, 0.9298], ["O", 0.2269, 0.2886, 0.845], ["O", 0.3999, 0.6223, 0.7946], ["O", 0.5186, 0.6513, 0.7202], ["Nb", 0.2225, 0.5743, 0.771], ["O", 0.16, 0.3399, 0.6678], ["O", 0.4071, 0.5379, 0.8877], ["O", 0.8434, 0.6813, 0.9633], ["O", 0.1338, 0.4379, 0.8068], ["O", 0.5103, 0.0052, 0.9624], ["Lu", 0.3111, 0.5157, 0.838], ["Nb", 0.1887, 0.149, 0.877], ["O", 0.9952, 0.9956, 0.6663], ["O", 0.8236, 0.845, 0.7167], ["Nb", 0.7558, 0.2761, 0.7569], ["O", 0.0117, 0.4876, 0.6676], ["O", 0.9743, 0.1604, 0.7183], ["Nb", 0.7385, 0.212, 0.8754], ["O", 0.3006, 0.8309, 0.9091], ["O", 0.3875, 0.7416, 0.8496], ["O", 0.5643, 0.8306, 0.9045], ["Lu", 0.8531, 0.516, 0.6925], ["O", 0.6963, 0.5447, 0.722], ["Lu", 0.778, 0.494, 0.9313], ["O", 0.1676, 0.3399, 0.9619], ["O", 0.819, 0.1556, 0.963], ["O", 0.6158, 0.0188, 0.8513], ["Lu", 0.4869, 0.152, 0.6947]]}, "structure_after_r2scan": {"lattice_angstrom": [[9.228, 5.328, 0.0], [-9.228, 5.328, 0.0], [0.0, 0.0, 43.615]], "sites_fractional": [["Si", 0.0048, 0.4988, 0.6291], ["Si", 0.1646, 0.8306, 0.6284], ["Si", 0.0006, 0.9983, 0.6284], ["Si", 0.1685, 0.3343, 0.6285], ["Si", 0.3367, 0.671, 0.6299], ["Si", 0.3323, 0.1633, 0.6296], ["Si", 0.5019, 0.4994, 0.6267], ["Si", 0.6657, 0.8296, 0.6254], ["Si", 0.5018, 0.9977, 0.6278], ["Si", 0.665, 0.3308, 0.6293], ["Si", 0.8356, 0.6679, 0.6273], ["Si", 0.8391, 0.1731, 0.6274], ["C", 0.1685, 0.6655, 0.6146], ["C", 0.3338, 0.9979, 0.6142], ["C", 0.1674, 0.1668, 0.6148], ["C", 0.3347, 0.5019, 0.615], ["C", 0.5006, 0.8322, 0.6131], ["C", 0.4995, 0.3311, 0.6142], ["C", 0.6687, 0.6652, 0.6123], ["C", 0.8339, 0.0011, 0.6141], ["C", 0.6684, 0.1672, 0.6142], ["C", 0.8353, 0.4987, 0.6153], ["C", 0.0001, 0.8333, 0.6131], ["C", 0.0044, 0.3357, 0.6131], ["Si", 0.1671, 0.6661, 0.5711], ["Si", 0.3332, 0.9996, 0.571], ["Si", 0.1669, 0.1666, 0.5711], ["Si", 0.3331, 0.5004, 0.571], ["Si", 0.4993, 0.8328, 0.5703], ["Si", 0.4997, 0.3324, 0.5709], ["Si", 0.6672, 0.6662, 0.5698], ["Si", 0.8335, 0.0004, 0.5706], ["Si", 0.6668, 0.1669, 0.5708], ["Si", 0.8337, 0.4996, 0.5712], ["Si", 0.9999, 0.8334, 0.5704], ["Si", 0.001, 0.3341, 0.5704], ["C", 0.1667, 0.5, 0.5563], ["C", 0.3333, 0.8333, 0.5563], ["C", 0.1667, 1.0, 0.5563], ["C", 0.3333, 0.3333, 0.5563], ["C", 0.5, 0.6667, 0.5563], ["C", 0.5, 0.1667, 0.5563], ["C", 0.6667, 0.5, 0.5563], ["C", 0.8333, 0.8333, 0.5563], ["C", 0.6667, 1.0, 0.5563], ["C", 0.8333, 0.3333, 0.5563], ["C", 0.0, 0.6667, 0.5563], ["C", 0.0, 0.1667, 0.5563], ["Si", 0.1667, 0.5, 0.5129], ["Si", 0.3333, 0.8333, 0.5129], ["Si", 0.1667, 1.0, 0.5129], ["Si", 0.3333, 0.3333, 0.5129], ["Si", 0.5, 0.6667, 0.5129], ["Si", 0.5, 0.1667, 0.5129], ["Si", 0.6667, 0.5, 0.5129], ["Si", 0.8333, 0.8333, 0.5129], ["Si", 0.6667, 1.0, 0.5129], ["Si", 0.8333, 0.3333, 0.5129], ["Si", 0.0, 0.6667, 0.5129], ["Si", 0.0, 0.1667, 0.5129], ["C", 0.1667, 0.6667, 0.4984], ["C", 0.3333, 0.0, 0.4984], ["C", 0.1667, 0.1667, 0.4984], ["C", 0.3333, 0.5, 0.4984], ["C", 0.5, 0.8333, 0.4984], ["C", 0.5, 0.3333, 0.4984], ["C", 0.6667, 0.6667, 0.4984], ["C", 0.8333, 0.0, 0.4984], ["C", 0.6667, 0.1667, 0.4984], ["C", 0.8333, 0.5, 0.4984], ["C", 0.0, 0.8333, 0.4984], ["C", 0.0, 0.3333, 0.4984], ["Si", 0.1667, 0.6667, 0.4551], ["Si", 0.3333, 0.0, 0.4551], ["Si", 0.1667, 0.1667, 0.4551], ["Si", 0.3333, 0.5, 0.4551], ["Si", 0.5, 0.8333, 0.4551], ["Si", 0.5, 0.3333, 0.4551], ["Si", 0.6667, 0.6667, 0.4551], ["Si", 0.8333, 0.0, 0.4551], ["Si", 0.6667, 0.1667, 0.4551], ["Si", 0.8333, 0.5, 0.4551], ["Si", 0.0, 0.8333, 0.4551], ["Si", 0.0, 0.3333, 0.4551], ["C", 1.0, 0.5, 0.4408], ["C", 0.1667, 0.8333, 0.4408], ["C", 0.0, 0.0, 0.4408], ["C", 0.1667, 0.3333, 0.4408], ["C", 0.3333, 0.6667, 0.4408], ["C", 0.3333, 0.1667, 0.4408], ["C", 0.5, 0.5, 0.4408], ["C", 0.6667, 0.8333, 0.4408], ["C", 0.5, 1.0, 0.4408], ["C", 0.6667, 0.3333, 0.4408], ["C", 0.8333, 0.6667, 0.4408], ["C", 0.8333, 0.1667, 0.4408], ["Si", 1.0, 0.5, 0.3974], ["Si", 0.1667, 0.8333, 0.3974], ["Si", 0.0, 0.0, 0.3974], ["Si", 0.1667, 0.3333, 0.3974], ["Si", 0.3333, 0.6667, 0.3974], ["Si", 0.3333, 0.1667, 0.3974], ["Si", 0.5, 0.5, 0.3974], ["Si", 0.6667, 0.8333, 0.3974], ["Si", 0.5, 1.0, 0.3974], ["Si", 0.6667, 0.3333, 0.3974], ["Si", 0.8333, 0.6667, 0.3974], ["Si", 0.8333, 0.1667, 0.3974], ["C", 0.1667, 0.6667, 0.3829], ["C", 0.3333, 0.0, 0.3829], ["C", 0.1667, 0.1667, 0.3829], ["C", 0.3333, 0.5, 0.3829], ["C", 0.5, 0.8333, 0.3829], ["C", 0.5, 0.3333, 0.3829], ["C", 0.6667, 0.6667, 0.3829], ["C", 0.8333, 0.0, 0.3829], ["C", 0.6667, 0.1667, 0.3829], ["C", 0.8333, 0.5, 0.3829], ["C", 0.0, 0.8333, 0.3829], ["C", 0.0, 0.3333, 0.3829], ["H", 0.1667, 0.6667, 0.3584], ["H", 0.3333, 0.0, 0.3584], ["H", 0.1667, 0.1667, 0.3584], ["H", 0.3333, 0.5, 0.3584], ["H", 0.5, 0.8333, 0.3584], ["H", 0.5, 0.3333, 0.3584], ["H", 0.6667, 0.6667, 0.3584], ["H", 0.8333, 0.0, 0.3584], ["H", 0.6667, 0.1667, 0.3584], ["H", 0.8333, 0.5, 0.3584], ["H", 0.0, 0.8333, 0.3584], ["H", 0.0, 0.3333, 0.3584], ["Si", 0.997, 0.4987, 0.0001], ["Si", 0.1662, 0.8352, 1.0], ["Si", 0.9982, 0.998, 0.0003], ["Si", 0.1661, 0.3337, 0.9995], ["Si", 0.328, 0.6653, 1.0], ["Si", 0.3332, 0.1715, 0.0], ["Si", 0.5002, 0.5023, 0.9994], ["Si", 0.6655, 0.8333, 0.0012], ["Si", 0.5009, 0.9992, 0.0009], ["Si", 0.6616, 0.3305, 0.0001], ["Si", 0.8341, 0.6686, 0.0009], ["Si", 0.829, 0.1636, 0.001], ["C", 0.1631, 0.6667, 0.0144], ["C", 0.3339, 0.0021, 0.0135], ["C", 0.1644, 0.1664, 0.014], ["C", 0.3318, 0.5007, 0.014], ["C", 0.497, 0.8309, 0.0144], ["C", 0.4986, 0.3352, 0.0148], ["C", 0.667, 0.6679, 0.0143], ["C", 0.8328, 0.9994, 0.0148], ["C", 0.6649, 0.1656, 0.015], ["C", 0.8311, 0.4991, 0.0141], ["C", 0.0006, 0.834, 0.0149], ["C", 0.9979, 0.3322, 0.0136], ["Si", 0.1657, 0.6665, 0.0577], ["Si", 0.3336, 0.0005, 0.0575], ["Si", 0.1662, 0.1667, 0.0575], ["Si", 0.333, 0.5, 0.0574], ["Si", 0.4992, 0.8325, 0.0578], ["Si", 0.4996, 0.3337, 0.0577], ["Si", 0.6666, 0.6666, 0.0577], ["Si", 0.8335, 0.9998, 0.058], ["Si", 0.6662, 0.1665, 0.058], ["Si", 0.8329, 0.4998, 0.0576], ["Si", 0.0003, 0.8334, 0.0579], ["Si", 0.9997, 0.3331, 0.0575], ["C", 0.1667, 0.5, 0.072], ["C", 0.3333, 0.8333, 0.072], ["C", 0.1667, 1.0, 0.072], ["C", 0.3333, 0.3333, 0.072], ["C", 0.5, 0.6667, 0.072], ["C", 0.5, 0.1667, 0.072], ["C", 0.6667, 0.5, 0.072], ["C", 0.8333, 0.8333, 0.072], ["C", 0.6667, 1.0, 0.072], ["C", 0.8333, 0.3333, 0.072], ["C", 0.0, 0.6667, 0.072], ["C", 0.0, 0.1667, 0.072], ["Si", 0.1667, 0.5, 0.1155], ["Si", 0.3333, 0.8333, 0.1155], ["Si", 0.1667, 1.0, 0.1155], ["Si", 0.3333, 0.3333, 0.1155], ["Si", 0.5, 0.6667, 0.1155], ["Si", 0.5, 0.1667, 0.1155], ["Si", 0.6667, 0.5, 0.1155], ["Si", 0.8333, 0.8333, 0.1155], ["Si", 0.6667, 1.0, 0.1155], ["Si", 0.8333, 0.3333, 0.1155], ["Si", 0.0, 0.6667, 0.1155], ["Si", 0.0, 0.1667, 0.1155], ["C", 0.1667, 0.6667, 0.1299], ["C", 0.3333, 0.0, 0.1299], ["C", 0.1667, 0.1667, 0.1299], ["C", 0.3333, 0.5, 0.1299], ["C", 0.5, 0.8333, 0.1299], ["C", 0.5, 0.3333, 0.1299], ["C", 0.6667, 0.6667, 0.1299], ["C", 0.8333, 0.0, 0.1299], ["C", 0.6667, 0.1667, 0.1299], ["C", 0.8333, 0.5, 0.1299], ["C", 0.0, 0.8333, 0.1299], ["C", 0.0, 0.3333, 0.1299], ["Si", 0.1667, 0.6667, 0.1732], ["Si", 0.3333, 0.0, 0.1732], ["Si", 0.1667, 0.1667, 0.1732], ["Si", 0.3333, 0.5, 0.1732], ["Si", 0.5, 0.8333, 0.1732], ["Si", 0.5, 0.3333, 0.1732], ["Si", 0.6667, 0.6667, 0.1732], ["Si", 0.8333, 0.0, 0.1732], ["Si", 0.6667, 0.1667, 0.1732], ["Si", 0.8333, 0.5, 0.1732], ["Si", 0.0, 0.8333, 0.1732], ["Si", 0.0, 0.3333, 0.1732], ["C", 1.0, 0.5, 0.1875], ["C", 0.1667, 0.8333, 0.1875], ["C", 0.0, 0.0, 0.1875], ["C", 0.1667, 0.3333, 0.1875], ["C", 0.3333, 0.6667, 0.1875], ["C", 0.3333, 0.1667, 0.1875], ["C", 0.5, 0.5, 0.1875], ["C", 0.6667, 0.8333, 0.1875], ["C", 0.5, 1.0, 0.1875], ["C", 0.6667, 0.3333, 0.1875], ["C", 0.8333, 0.6667, 0.1875], ["C", 0.8333, 0.1667, 0.1875], ["Si", 1.0, 0.5, 0.2309], ["Si", 0.1667, 0.8333, 0.2309], ["Si", 0.0, 0.0, 0.2309], ["Si", 0.1667, 0.3333, 0.2309], ["Si", 0.3333, 0.6667, 0.2309], ["Si", 0.3333, 0.1667, 0.2309], ["Si", 0.5, 0.5, 0.2309], ["Si", 0.6667, 0.8333, 0.2309], ["Si", 0.5, 1.0, 0.2309], ["Si", 0.6667, 0.3333, 0.2309], ["Si", 0.8333, 0.6667, 0.2309], ["Si", 0.8333, 0.1667, 0.2309], ["C", 0.1667, 0.6667, 0.2454], ["C", 0.3333, 0.0, 0.2454], ["C", 0.1667, 0.1667, 0.2454], ["C", 0.3333, 0.5, 0.2454], ["C", 0.5, 0.8333, 0.2454], ["C", 0.5, 0.3333, 0.2454], ["C", 0.6667, 0.6667, 0.2454], ["C", 0.8333, 0.0, 0.2454], ["C", 0.6667, 0.1667, 0.2454], ["C", 0.8333, 0.5, 0.2454], ["C", 0.0, 0.8333, 0.2454], ["C", 0.0, 0.3333, 0.2454], ["H", 0.1667, 0.6667, 0.2699], ["H", 0.3333, 0.0, 0.2699], ["H", 0.1667, 0.1667, 0.2699], ["H", 0.3333, 0.5, 0.2699], ["H", 0.5, 0.8333, 0.2699], ["H", 0.5, 0.3333, 0.2699], ["H", 0.6667, 0.6667, 0.2699], ["H", 0.8333, 0.0, 0.2699], ["H", 0.6667, 0.1667, 0.2699], ["H", 0.8333, 0.5, 0.2699], ["H", 0.0, 0.8333, 0.2699], ["H", 0.0, 0.3333, 0.2699], ["O", 0.1306, 0.229, 0.9037], ["O", 0.5009, 0.5067, 0.9625], ["O", 0.5553, 0.059, 0.9068], ["O", 0.6629, 0.8153, 0.6631], ["Nb", 0.4316, 0.8201, 0.7037], ["O", 0.8268, 0.8104, 0.9068], ["O", 0.1429, 0.9695, 0.9091], ["Lu", 0.8079, 0.0008, 0.6895], ["O", 0.8318, 0.3439, 0.9066], ["O", 0.975, 0.6773, 0.7285], ["Nb", 0.6062, 0.6602, 0.89], ["O", 0.5112, 0.9945, 0.6652], ["O", 0.0481, 0.0017, 0.8526], ["O", 0.7414, 0.5631, 0.7755], ["O", 0.6847, 0.252, 0.8008], ["O", 0.5721, 0.2104, 0.7404], ["O", 0.6261, 0.2556, 0.8557], ["Lu", 0.0666, 0.8883, 0.6993], ["O", 0.8886, 0.2466, 0.8512], ["O", 0.6565, 0.7019, 0.8487], ["O", 0.1401, 0.4494, 0.7333], ["Nb", 0.5041, 0.1099, 0.8183], ["O", 0.6499, 0.5255, 0.9045], ["O", 0.9737, 0.8422, 0.7833], ["O", 0.9974, 0.4961, 0.9616], ["O", 0.8284, 0.9628, 0.815], ["O", 0.6607, 0.3247, 0.6672], ["O", 0.8115, 0.0863, 0.9076], ["O", 0.4896, 0.9571, 0.7984], ["O", 0.906, 0.4394, 0.772], ["Lu", 0.011, 0.1672, 0.8251], ["O", 0.7924, 0.1132, 0.7657], ["O", 0.3622, 0.3582, 0.7557], ["O", 0.6611, 0.7809, 0.774], ["O", 0.1442, 0.8178, 0.6647], ["Lu", 0.9001, 0.4223, 0.8205], ["O", 0.6157, 0.9577, 0.7151], ["O", 0.3331, 0.9134, 0.7116], ["O", 0.8286, 0.6655, 0.6657], ["Nb", 0.0351, 0.3338, 0.6982], ["Nb", 0.6581, 0.9794, 0.9353], ["O", 0.3676, 0.1429, 0.7985], ["Nb", 0.6501, 0.6534, 0.6918], ["O", 0.2068, 0.06, 0.7316], ["O", 0.8536, 0.325, 0.7167], ["O", 0.3491, 0.6918, 0.6676], ["O", 0.169, 0.8407, 0.9618], ["O", 0.1413, 0.5056, 0.9089], ["Lu", 0.8903, 0.8048, 0.8309], ["O", 0.9905, 0.9801, 0.9625], ["O", 0.923, 0.6257, 0.8232], ["O", 0.3645, 0.9942, 0.8545], ["Lu", 0.3506, 0.3642, 0.9317], ["O", 0.3784, 0.2123, 0.9004], ["O", 0.9998, 0.6746, 0.9174], ["O", 0.3486, 0.7167, 0.7447], ["O", 0.0837, 0.1432, 0.7811], ["Nb", 0.2584, 0.1703, 0.7658], ["O", 0.668, 0.8497, 0.9634], ["Nb", 0.4341, 0.8851, 0.8739], ["O", 0.8622, 0.1908, 0.6648], ["O", 0.5179, 0.5139, 0.664], ["Lu", 0.358, 0.0383, 0.932], ["O", 0.1387, 0.6743, 0.7836], ["O", 0.3337, 0.181, 0.9624], ["O", 0.305, 0.6647, 0.9624], ["Lu", 0.5911, 0.8339, 0.8132], ["Lu", 0.5569, 0.5684, 0.7582], ["O", 0.6567, 0.3244, 0.9633], ["Nb", 0.1638, 0.6528, 0.9326], ["O", 0.3321, 0.1563, 0.6666], ["Lu", 0.864, 0.9548, 0.7618], ["Nb", 0.939, 0.6551, 0.7714], ["Nb", 0.9758, 0.8414, 0.9319], ["Lu", 0.9899, 0.2895, 0.9297], ["O", 0.2405, 0.2751, 0.845], ["O", 0.3879, 0.5863, 0.7951], ["O", 0.5179, 0.6648, 0.7167], ["Nb", 0.2219, 0.5725, 0.769], ["O", 0.1616, 0.3423, 0.6666], ["O", 0.4092, 0.5219, 0.8887], ["O", 0.8458, 0.677, 0.9631], ["O", 0.1062, 0.4203, 0.814], ["O", 0.5093, 0.996, 0.9626], ["Lu", 0.2998, 0.499, 0.8395], ["Nb", 0.2015, 0.1419, 0.8782], ["O", 0.9901, 0.9885, 0.6657], ["O", 0.8314, 0.8399, 0.7163], ["Nb", 0.75, 0.2523, 0.7557], ["O", 0.0036, 0.4846, 0.6674], ["O", 0.9865, 0.162, 0.7169], ["Nb", 0.7313, 0.1945, 0.8778], ["O", 0.3006, 0.8205, 0.9089], ["O", 0.3887, 0.7282, 0.8493], ["O", 0.5649, 0.8175, 0.9057], ["Lu", 0.8387, 0.4983, 0.6941], ["O", 0.666, 0.522, 0.7172], ["Lu", 0.7859, 0.4859, 0.933], ["O", 0.1667, 0.3338, 0.9618], ["O", 0.8174, 0.1497, 0.9631], ["O", 0.6188, 0.9989, 0.8532], ["Lu", 0.4795, 0.1391, 0.6946]]}, "definitions": "The barrier for holes is the channel's valence edge less the insulator's, and that for electrons is the insulator's conduction edge less the channel's. By our own rule, the glass's valence edge passes over one filled level for every 20 anions, which in oxides usually puts it 0.2 to 0.7 eV under the highest, and with nitrogen can put it further. Its conduction edge passes over up to as many empty levels that are spread over fewer than ten atoms.", "run_times": ["r²SCAN and HSE06 on the channel's crystal (8 atoms): 8 s on 16 vCPUs (Intel Xeon).", "melt, quench and vibrations of the glass with PET-MAD, 6 runs (102 atoms): 2,126 to 3,029 s each on 4 vCPUs (AMD EPYC).", "r²SCAN relaxation of the glass in the DFT code, 6 runs (102 atoms): 241 to 834 s each on 16 vCPUs (AMD EPYC, Intel Xeon).", "levels of the glass in the DFT code, once with HSE06 and twice with dielectric-dependent PBE0, 6 runs (102 atoms): 378 to 682 s each on 16 vCPUs (AMD EPYC, Intel Xeon).", "melt and quench of the insulator on the channel with PET-MAD, 10 runs (270 atoms): 638 to 2,855 s each on 16 vCPUs (AMD EPYC, Intel Xeon).", "r²SCAN relaxation of the stack in the DFT code, 10 runs (366 atoms): 293 to 807 s each on 16 vCPUs (AMD EPYC, Intel Xeon)."]}